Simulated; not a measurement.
{"formula": "Ca3ScTa3N8", "space_group": "R-3m", "property": "dielectric response", "method": {"name": "r²SCAN perturbation theory, at 0 K", "program": "dft", "known_error": "In our tests against measurements, in r²SCAN, electronic permittivities were typically 5% off (81 crystals)."}, "notes": ["The values leave out spin–orbit coupling."], "caution": "Some of these results are doubtful; see the notes after them.", "structure": {"cell": {"a": 6.303, "c": 16.726}, "sites": [["Ca", "9d", 0.5, 0, 0.5], ["Sc", "3a", 0, 0, 0], ["Ta", "9e", 0.5, 0, 0], ["N", "6c", 0, 0, 0.2623], ["N", "18h", 0.1609, 0.8391, 0.6007]], "relaxed_in": "r²SCAN", "starting_structure": "a calculated one from the Alexandria database"}, "values": {"static_permittivity": null, "electronic_permittivity": null, "ionic_permittivity": null, "refractive_index": null, "principal_refractive_indices": null, "birefringence": null, "reflectance_below_the_gap": null, "electronic_polarisability_Å3_per_formula_unit": null, "static_permittivity_tensor": null, "electronic_permittivity_tensor": null, "born_charges_e": null, "infrared_active_frequencies_cm-1": null, "permittivity_that_each_adds": null, "other_optical_frequencies_cm-1": null, "highest_polar_longitudinal_frequency_cm-1": null}, "ground_state": {"method": "r²SCAN", "program": "dft", "energy_above_hull_meV_per_atom": 83, "magnetic_order": "none"}, "notes_on_the_results": {"notes": ["The numbers that follow are only as calculated, and are too unsure to count as results. In r²SCAN the least direct gap is only 0.12 eV, under our limit of 0.3 eV, below which the response to a field may not be converged.", "Electronic permittivity ε∞, with the ions held: 10.76 in the plane of a and b and 6.80 along c, with a mean of 9.44. Well below the gap and above the vibrations, the mean gives a refractive index of 3.073, and the birefringence is 0.674, with the lower index for a field along c. The least direct gap is only 0.12 eV in r²SCAN, whose gaps are usually too narrow, so the electronic permittivity and the figures that grow with it may be too large. In our tests r²SCAN's ε∞ was 7% above measurement in GaAs, but 29% in Cu₂O, whose band edge has d states.", "Born charges in e, as means over directions: Ca +2.92 (principal values +2.20, +2.50 and +4.05), Sc +3.23 (principal values +1.39, +4.14 and +4.14), Ta +7.05 (principal values +3.32, +8.54 and +9.30), N1 −4.19 (principal values −4.54, −4.54 and −3.48), N2 −4.13 (principal values −5.90, −4.10 and −2.38).", "The static permittivity is too unsure to count as a result. A vibration at Γ is imaginary, at 137i cm⁻¹, so in r²SCAN the crystal would distort, unless zero-point motion or heat holds it. The ions' response holds only at a minimum. Moving the atoms along the vibration at 137i cm⁻¹ would lower the space group to Cm or C2, or further, depending on how its components are combined. From the electrons and the real vibrations alone, the static permittivity would be 83.4 in the plane of a and b and 25.3 along c, with a mean of 64.0. That leaves out a polar vibration that came out imaginary or at zero, so a real crystal's value may be far higher for a field along that vibration's dipole.", "Optical vibrations at Γ, without the longitudinal shift, run from 137i to 707 cm⁻¹, and number 42. Other imaginary ones lie at 122i cm⁻¹. The lowest optical vibration's kinetic energy is 47% Ta and 40% N, and the highest one's 100% N. With the field that a long polar wave brings, the polar vibrations reach 637 cm⁻¹ at most, so the highest frequency is still the 707 of one that isn't polar.", "By site, the lowest vibration's kinetic energy is 47% Ta and 32% N2.", "The remaining notes are on the crystal's structure and ground state.", "In r²SCAN, a gap as narrow as this crystal's is often half the real one, or less."]}, "run_times": {"this_property": ["r²SCAN DFPT Γ-point phonons, permittivity and Born charges with their ground state (15 atoms, 6×6×6 k-mesh, further k-points of its own for the field's response): 2.3 min on 16 vCPUs (Intel Xeon)."]}}